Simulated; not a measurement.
{"formula": "Sc5Co4Ag", "space_group": "P4/mmm", "property": "plasma frequency and Fermi velocity", "method": {"name": "r²SCAN", "program": "The DFT code and BoltzTraP2 26.3.1", "known_error": "In our tests on 28 metals, its plasma frequencies missed the measured ones by 13% in the median and were mostly too high, most of all in the magnets Fe and FeSn, at 1.7 and 2.6 times the measured."}, "notes": ["BoltzTraP2 interpolated the bands from 1155 irreducible k-points. The sums over the Fermi surface are at 300 K, without spin–orbit coupling. The plasma frequency is Drude's, unscreened. All electrons are taken to have one mean free path λ, which isn't calculated. Correlations that make electrons heavier are left out.", "These are the figures of the magnetic order that is given, and can change much with that order.", "The remaining notes are on the crystal's structure and ground state.", "r²SCAN puts the magnetic metals Cr, Fe and Co too low in energy beside many of their compounds, so one that has been made can seem unstable, most of all where that element is among its competing phases.", "r²SCAN can give a metal moments that are too large, or that the real one lacks, and can choose the wrong order."], "values": {"plasma_frequency_eV": 3.11, "rms_fermi_velocity_1e5_m_per_s": 3.95, "resistivity_times_mean_free_path_1e-16_ohm_m2": 22.6, "lowest_plasma_frequency_eV": 1.26, "highest_plasma_frequency_eV": 3.7, "resistivity_times_mean_free_path_along_best_axis_1e-16_ohm_m2": 16.6, "resistivity_times_mean_free_path_along_worst_axis_1e-16_ohm_m2": 82.2}, "structure": {"cell": {"a": 3.161, "c": 16.45}, "sites": [["Sc", "1a", 0, 0, 0], ["Sc", "2g", 0, 0, 0.1895], ["Sc", "2g", 0, 0, 0.3783], ["Co", "2h", 0.5, 0.5, 0.0956], ["Co", "2h", 0.5, 0.5, 0.2888], ["Ag", "1d", 0.5, 0.5, 0.5]], "relaxed_in": "r²SCAN", "starting_structure": "a calculated one from the Open Quantum Materials Database"}, "ground_state": {"method": "r²SCAN", "program": "dft", "energy_above_hull_meV_per_atom": 2, "magnetic_order": "antiferromagnetic"}, "notes_on_the_results": {"notes": ["The plasma frequency is 3.70 eV in the ab plane and 1.26 along c, with a root mean square of 3.11. On their own k-mesh, these sums have 0.39 states per eV and atom at the Fermi level.", "The resistivity times λ is 16.6 × 10⁻¹⁶ Ω m² in the ab plane and 82.2 along c, with a harmonic mean of 22.6."]}, "run_times": {"this_property": ["r²SCAN single point with band energies, 13 runs (20 atoms, 256 k-points, spin-polarised): from 45 s (bands at 42 k-points) to 5.2 min (bands at 320 k-points) on 16 vCPUs, summing to 23 min.", "BoltzTraP2, band interpolation and Boltzmann transport, 5 runs (20 atoms): from 7 s (22 bands, 42 irreducible k-points) to 22 s (26 bands, 1,155 irreducible k-points) on 4 vCPUs (AMD EPYC), summing to 58 s.", "Together these used 6.3 vCPU-hours."]}}